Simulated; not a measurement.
{"formula": "Eu(SCN)2", "space_group": "C2/c", "property": "magnetocrystalline anisotropy and orbital moments", "method": {"name": "r²SCAN with spin–orbit coupling, in the projected form, by second variation, and then self-consistently", "program": "dft", "known_error": "On insulators of Gd and Eu in our tests, the results that passed our checks missed the measured anisotropy by up to 0.4 meV for each such atom. r²SCAN has no unique form for spins that can tilt. On 60 random magnets with small cells, in the DFT code but with older PAW data and coarser k-meshes, the spin–orbit part in its multicollinear form, which we trust less, differed from the projected form's by a median of 21%, and had the other sign for 6."}, "notes": ["A half-filled f shell has next to no orbital moment, so its own anisotropy is small. In our tests on gadolinium and on compounds of it and of europium, the results that passed our checks missed the measured anisotropy by up to 0.4 meV for each such atom in insulators, in r²SCAN, and by up to 1.8 in metals, in PBEsol. Semilocal functionals put europium's filled f levels too high, so where they come near the Fermi level the miss can be larger. In our tests on its compounds they mostly came so near that no result passed them.", "The anisotropy is for 0 K, and includes the dipolar energy. We haven't tested the orbital moments against measurements.", "The remaining notes are on the crystal's structure and ground state.", "r²SCAN can make the volume of a compound of divalent Eu 5% too small.", "r²SCAN puts europium's filled 4f states too high, so the real gap may be much wider than r²SCAN's.", "r²SCAN can choose the wrong magnetic order, or give one to a crystal that really has none."], "caution": "Some of these results are doubtful; see the notes after them.", "values": {"anisotropy_constant_MJ_per_m3": 0.071, "anisotropy_energy_meV_per_magnetic_atom": 0.057, "easy_axis": "[103]", "hard_axis": "[2 0 −1]", "direction_is_clear_of_the_known_error": false, "spin_magnetisation_T": 0.63, "orbital_moments_μB": {"spins along [103]": {"Eu": -0.026}, "spins along b": {"Eu": -0.026}}}, "structure": {"cell": {"a": 9.819, "b": 6.549, "c": 8.029, "beta": 90.67}, "sites": [["Eu", "4e", 0, 0.0933, 0.25], ["C", "8f", 0.1178, 0.361, 0.8963], ["N", "8f", 0.0579, 0.2183, 0.9477], ["S", "8f", 0.2021, 0.4467, 0.3228]], "relaxed_in": "r²SCAN", "starting_structure": "a measured one from the Crystallography Open Database"}, "ground_state": {"method": "r²SCAN", "program": "dft", "energy_above_hull_meV_per_atom": 199, "magnetic_order": "ferromagnetic"}, "notes_on_the_results": {"notes": ["Spin–orbit coupling is added to the collinear state by second variation, and then self-consistently. In r²SCAN the spin moments within atomic spheres are Eu 6.77 μB. Without spin–orbit coupling, and on a rough k-mesh, the gap is about 1.0 eV. With the coupling, the narrowest in the self-consistent runs is 0.70 eV.", "The easiest direction comes out as [103]. Spins along b cost 0.057 meV per magnetic atom more, and along [2 0 −1], the hardest, 0.517. The barrier between the first two is K = 0.071 MJ/m³, to within about 0.005 from the k-points and their smearing. K is less than semilocal functionals can miss by for half-filled f shells, so which direction is easier isn't settled.", "In meV per magnetic atom, the energy along b less that along [103] is made of +0.015 from spin–orbit coupling in second variation, −0.005 from making it self-consistent and +0.047 from the dipolar fields between the atoms (without a sample's shape). Half the change in each element's spin–orbit energy is Eu +0.036, C −0.006, N −0.004, S −0.007. That splits what two elements cause together equally between them, and would add up to the first part if second order were exact.", "Orbital moments are means over a site's atoms, projected on orthogonalised (Löwdin) atomic orbitals, in second variation, and positive where parallel to the atom's spin.", "The anisotropy field 2|K|/M would be 0.282 T and the hardness 0.47, but no field, magnetic hardness or energy product is given as a value, since K's sign isn't settled.", "The dipolar part is summed over the spin density of the run without spin–orbit coupling. It leaves out each atom's field on itself, taking an atom to be all the points that lie nearest to it. With touching spheres as the atoms, it would be +0.046 meV per magnetic atom, in place of +0.047.", "In its projected form, r²SCAN sees the spin density only along the direction that is being tested, so a tilt of the spins away from that direction has no exchange field.", "The finest k-mesh has 600 points, with a smearing of 0.05 eV. The directions are compared by their free energies at that smearing. The PAW data and the cutoff, of 561 eV, are the defaults of the DFT code."]}, "run_times": {"this_property": ["r²SCAN single point (14 atoms, 75 k-points, spin-polarised): 8 s on 16 vCPUs (Intel Xeon).", "NumPy and SciPy, dipolar sum over the spin density: 4 s on 16 vCPUs (Intel Xeon).", "r²SCAN single point with force-theorem magnetic anisotropy, continued from the converged state (14 atoms, 75 k-points, 600-point k-mesh for the non-self-consistent bands, spin-polarised): 59 s on 16 vCPUs (Intel Xeon).", "r²SCAN+SOC single point, 4 runs (14 atoms, 600 k-points, non-collinear): 1.9 to 2.2 min each on 16 vCPUs (Intel Xeon), summing to 8.2 min.", "Together these used 2.5 vCPU-hours."]}}